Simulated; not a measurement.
{"material": "amorphous SiO₂/largely crystalline HfO₂ with an oxide layer of 50% Ra and 50% Yb", "family": "dipole layers between amorphous silica and largely crystalline hafnia", "design": {"dopant": "Yb", "codopant": "Ra", "share": 50}, "added_cations_1e14_per_cm2": {"Ra": 3.63, "Yb": 3.63}, "method": "Learned potentials made this structure. NEP89 quenched the two films, and PET-MAD relaxed them, and then, with every mass set to 25 u, melted the middle of the stack at 5000 K, held it at 3200 K for 4.5 ps, cooled it to 1400 K in 9 ps and then to 100 K, and relaxed it. r²SCAN in VASP at 420 eV (PAW, Γ point, dipole correction) then relaxed it for up to 12 steps, towards 0.12 eV/Å. Atoms tagged 0 stayed where the potentials put them, and those tagged 2 moved as one body. A threshold shift is the vacuum step of a blank, which is the same stack with a layer of HfO₂, less this stack's. The learned potential is poor for open 4f shells, so it melted Lu in place of Yb, and only the DFT relaxation tells the two apart. There Yb is trivalent, with its 4f electrons held in the core, so their levels are left out of the gap. Our DFT code has no PAW file of Eu, Gd or Yb with 4f in the core, so VASP calculated these cells. The undoped ones are our DFT code's.", "check_against_measurements": "This method missed its check: for six elements, differences between mean shifts were 0.32 V off, where 0.25 was allowed and predicting no change gives 0.44. That supports a large change's direction, and not its size. The other quantities are unchecked. No measured shift was compared for Ra. No measured shift was compared for Yb.", "limits": "There is no silicon channel, gate metal or fixed charge, and the layer was put at the interface by hand. The potentials have no explicit long-range electrostatics. PET-MAD's energies favour large dipoles more than r²SCAN's do, so it probably exaggerates differences between layers. The slab's free faces can set its gap. The melt's height is fixed by an assumed volume for each oxide, which the added thickness mostly repeats.", "note": "This is one small glass. Its step scatters from glass to glass by 0.6 to 1.2 V, depending on the layer, so only the mean of many is a prediction. A state's shares are of its weight inside VASP's PAW spheres, and another division would give other shares.", "zero_of_the_shifts": "The blank only adds HfO₂ to HfO₂, which should shift nothing, yet its vacuum step lies 0.26 ± 0.05 V from that of the stack with no layer, for an unknown cause. So the zero of these shifts is unsure by about that much, and those from the blank were mostly more negative than the measured ones.", "threshold_shift_of_all_cells_V": {"mean": -0.791, "standard_error": 0.085, "cells": 128, "mean_from_the_stack_with_no_layer": -0.526}, "r2SCAN": {"vacuum_step_hafnia_less_silica_eV": 0.846, "slab_gap_eV": 2.574, "highest_filled_state_shares": {"Si": 0.0, "O": 0.95, "Hf": 0.05, "Ra": 0.0, "Yb": 0.0}, "lowest_empty_state_shares": {"Si": 0.32, "O": 0.66, "Hf": 0.0, "Ra": 0.0, "Yb": 0.02}, "threshold_shift_V": -2.462, "largest_force_left_eV_per_angstrom": 0.188, "dopants": {"Ra": {"effective_coordination_number": 7.34, "oxygen_bond_angstrom": 2.857, "share_of_its_oxygens_on_Si": 0.28, "share_of_its_oxygens_on_Hf": 0.94}, "Yb": {"effective_coordination_number": 5.12, "oxygen_bond_angstrom": 2.177, "share_of_its_oxygens_on_Si": 0.33, "share_of_its_oxygens_on_Hf": 0.72}}, "Si_O_Si_bridges": 41, "oxygens_on_one_Si": 13, "O_O_bonds": 0}, "structure_from_the_learned_potentials": {"cell_angstrom": [10.5, 10.5, 29.0], "elements": "Si O Si O O O O O O Si O O O O Si Si O Si O Si O O O O Si O Si Si O O Si O O Si Si Si O O O Si O Si O O O Si Si Si Si O O O O O O O O O O O Si Si O O Si O O Si O O O O Hf O O O O O O O O O O O Hf Hf Hf O Hf O O O O O Hf Hf O O Hf O Hf O O O Hf O O O O Hf Hf O O Hf O O O O Hf Hf O O Hf Hf O O Hf O O Hf O O O Hf Hf O O O Hf O Hf O Hf O O Ra O Yb Ra Yb Ra O O Ra Yb O O O Yb O O O", "tags": "111010101100101011100001100001100000100110101101111001101110001000011100111121222112111212221112212122221211222122212111211211122111122112212222111111111111111111", "positions_angstrom": [[3.033, 9.739, 11.521], [0.017, 0.651, 10.107], [0.12, 9.663, 10.758], [9.895, 1.526, 6.11], [5.918, 1.693, 12.066], [2.95, 8.216, 5.388], [1.425, 9.675, 11.715], [3.954, 6.67, 8.813], [8.982, 5.384, 14.896], [9.348, 6.454, 16.07], [7.539, 0.433, 5.341], [5.524, 9.154, 5.313], [0.158, 8.435, 9.685], [8.316, 4.594, 7.754], [7.792, 9.532, 11.462], [4.426, 3.384, 8.636], [2.008, 4.721, 12.175], [7.193, 4.699, 8.902], [1.609, 2.627, 10.472], [0.412, 2.685, 6.653], [1.203, 8.597, 7.299], [1.874, 0.763, 8.277], [1.94, 2.366, 6.237], [6.999, 6.219, 9.489], [6.711, 6.568, 11.072], [10.326, 4.081, 6.088], [7.068, 9.426, 5.783], [8.041, 10.284, 8.383], [0.317, 2.795, 8.282], [3.616, 8.565, 12.41], [6.252, 0.849, 13.434], [9.375, 7.399, 7.333], [2.1, 6.208, 6.882], [9.219, 7.242, 5.716], [4.06, 9.236, 6.042], [2.875, 1.327, 7.087], [3.558, 0.74, 11.485], [3.12, 4.274, 8.307], [8.546, 5.795, 5.391], [8.492, 4.251, 11.493], [7.39, 10.353, 12.794], [1.636, 7.568, 6.109], [5.238, 6.14, 11.54], [5.764, 4.244, 8.282], [7.67, 3.778, 10.17], [4.44, 2.133, 11.604], [8.265, 1.59, 6.218], [3.708, 8.205, 8.826], [1.008, 3.613, 11.628], [4.493, 2.913, 10.189], [7.649, 10.184, 9.953], [0.289, 7.352, 5.183], [3.415, 0.221, 6.044], [10.085, 4.258, 11.158], [3.324, 9.135, 10.003], [9.588, 9.929, 8.047], [7.87, 5.727, 11.882], [5.014, 10.453, 13.999], [8.702, 7.919, 15.936], [7.849, 1.303, 7.797], [10.303, 8.498, 8.097], [2.657, 5.803, 8.357], [1.833, 6.189, 9.676], [7.112, 9.356, 7.415], [8.732, 4.411, 6.21], [4.313, 8.902, 7.594], [8.168, 8.371, 5.182], [0.954, 1.708, 9.299], [9.387, 9.353, 11.739], [6.977, 8.143, 11.377], [4.19, 2.051, 7.733], [7.878, 3.098, 5.717], [4.203, 4.526, 18.252], [7.194, 3.653, 16.563], [3.034, 2.977, 18.599], [0.631, 0.137, 20.174], [0.662, 4.069, 23.817], [7.64, 0.547, 20.16], [4.163, 4.07, 23.817], [0.663, 9.319, 23.818], [9.415, 1.66, 21.808], [9.431, 0.648, 17.779], [1.1, 4.447, 15.034], [7.663, 9.318, 23.817], [9.526, 1.366, 19.647], [6.863, 8.713, 16.47], [5.934, 1.55, 19.643], [4.164, 9.318, 23.818], [3.14, 9.053, 17.737], [5.914, 9.636, 21.998], [5.912, 1.662, 21.808], [9.414, 9.635, 21.997], [2.693, 5.878, 17.802], [2.476, 0.369, 17.863], [2.32, 6.106, 15.718], [2.412, 8.168, 23.388], [4.16, 6.878, 23.755], [0.751, 5.782, 20.086], [9.414, 2.918, 23.39], [2.699, 8.137, 15.954], [4.164, 5.503, 22.287], [7.666, 4.069, 23.818], [7.666, 6.877, 23.758], [4.165, 1.628, 23.765], [2.281, 1.401, 19.611], [2.413, 4.387, 21.999], [0.616, 2.586, 19.731], [2.793, 1.618, 15.201], [9.414, 4.382, 21.995], [5.914, 2.918, 23.391], [9.414, 8.167, 23.389], [4.017, 8.19, 19.29], [0.664, 6.876, 23.762], [4.165, 0.256, 22.292], [2.408, 6.914, 21.804], [4.076, 5.586, 20.046], [0.664, 1.628, 23.764], [9.543, 2.243, 15.548], [9.811, 3.641, 14.278], [2.628, 3.28, 14.307], [2.415, 1.666, 21.81], [4.202, 0.67, 20.113], [2.388, 6.822, 19.698], [2.414, 2.92, 23.392], [5.779, 5.777, 17.84], [7.566, 5.731, 20.074], [7.4, 4.61, 18.376], [5.915, 4.386, 22.0], [5.914, 6.911, 21.806], [7.885, 1.739, 16.745], [4.831, 9.491, 16.534], [8.443, 2.861, 18.692], [3.936, 3.059, 12.817], [7.665, 0.253, 22.29], [0.663, 5.505, 22.288], [7.69, 10.393, 15.872], [1.496, 8.23, 18.603], [7.664, 1.627, 23.76], [0.665, 0.255, 22.291], [5.764, 3.489, 19.205], [7.666, 5.502, 22.288], [9.417, 6.911, 21.806], [5.914, 8.168, 23.388], [2.415, 9.639, 22.001], [6.455, 1.861, 14.706], [9.502, 8.011, 19.424], [6.026, 7.506, 15.087], [3.156, 6.387, 11.757], [0.513, 4.128, 17.911], [5.848, 7.125, 19.617], [10.49, 10.079, 15.541], [0.44, 6.717, 16.13], [0.768, 2.746, 13.04], [6.163, 4.879, 14.465], [4.287, 8.435, 14.49], [8.371, 3.413, 12.867], [3.26, 6.424, 13.97], [3.633, 4.354, 15.847], [4.726, 1.032, 15.929], [8.879, 5.812, 17.511], [6.068, 1.247, 17.662], [7.02, 8.383, 18.396]]}, "structure_after_r2SCAN": {"cell_angstrom": [10.5, 10.5, 29.0], "elements": "Si O Si O O O O O O Si O O O O Si Si O Si O Si O O O O Si O Si Si O O Si O O Si Si Si O O O Si O Si O O O Si Si Si Si O O O O O O O O O O O Si Si O O Si O O Si O O O O Hf O O O O O O O O O O O Hf Hf Hf O Hf O O O O O Hf Hf O O Hf O Hf O O O Hf O O O O Hf Hf O O Hf O O O O Hf Hf O O Hf Hf O O Hf O O Hf O O O Hf Hf O O O Hf O Hf O Hf O O Ra O Yb Ra Yb Ra O O Ra Yb O O O Yb O O O", "tags": "111010101100101011100001100001100000100110101101111001101110001000011100111121222112111212221112212122221211222122212111211211122111122112212222111111111111111111", "positions_angstrom": [[2.991, 9.686, 11.503], [-0.001, 0.617, 10.094], [0.096, 9.631, 10.767], [9.895, 1.526, 6.11], [5.862, 1.537, 11.981], [2.95, 8.216, 5.388], [1.39, 9.625, 11.719], [3.954, 6.67, 8.813], [8.911, 5.179, 14.778], [9.254, 6.232, 15.974], [7.539, 0.433, 5.341], [5.524, 9.154, 5.313], [0.147, 8.415, 9.672], [8.316, 4.594, 7.754], [7.759, 9.455, 11.441], [4.426, 3.384, 8.636], [1.937, 4.636, 12.122], [7.194, 4.671, 8.906], [1.618, 2.585, 10.437], [0.412, 2.685, 6.653], [1.203, 8.597, 7.299], [1.874, 0.763, 8.277], [1.94, 2.366, 6.237], [7.018, 6.185, 9.477], [6.709, 6.488, 11.068], [10.326, 4.081, 6.088], [7.068, 9.426, 5.783], [8.041, 10.284, 8.383], [0.317, 2.795, 8.282], [3.564, 8.439, 12.3], [6.144, 0.692, 13.372], [9.375, 7.399, 7.333], [2.1, 6.208, 6.882], [9.219, 7.242, 5.716], [4.06, 9.236, 6.042], [2.875, 1.327, 7.087], [3.482, 0.701, 11.448], [3.12, 4.274, 8.307], [8.546, 5.795, 5.391], [8.459, 4.148, 11.472], [7.323, 10.249, 12.753], [1.636, 7.568, 6.109], [5.232, 6.045, 11.492], [5.764, 4.244, 8.282], [7.625, 3.705, 10.139], [4.405, 2.063, 11.566], [8.265, 1.59, 6.218], [3.73, 8.215, 8.85], [0.945, 3.528, 11.591], [4.478, 2.885, 10.169], [7.627, 10.132, 9.932], [0.289, 7.352, 5.183], [3.415, 0.221, 6.044], [10.036, 4.162, 11.076], [3.255, 9.188, 9.929], [9.588, 9.929, 8.047], [7.856, 5.629, 11.866], [4.892, 10.275, 13.867], [8.627, 7.707, 15.876], [7.849, 1.303, 7.797], [10.303, 8.498, 8.097], [2.657, 5.803, 8.357], [1.809, 6.202, 9.648], [7.112, 9.356, 7.415], [8.732, 4.411, 6.21], [4.313, 8.902, 7.594], [8.168, 8.371, 5.182], [0.935, 1.678, 9.294], [9.35, 9.29, 11.706], [6.954, 8.067, 11.329], [4.19, 2.051, 7.733], [7.878, 3.098, 5.717], [4.104, 4.22, 18.103], [7.144, 3.402, 16.411], [2.963, 2.649, 18.41], [0.496, -0.162, 19.984], [0.517, 3.768, 23.612], [7.49, 0.267, 19.985], [4.018, 3.769, 23.613], [0.518, 9.018, 23.613], [9.27, 1.359, 21.603], [9.232, 0.302, 17.66], [1.036, 4.24, 14.945], [7.518, 9.016, 23.612], [9.389, 1.084, 19.48], [6.794, 8.526, 16.309], [5.792, 1.246, 19.469], [4.019, 9.017, 23.613], [3.058, 8.795, 17.616], [5.769, 9.334, 21.793], [5.767, 1.361, 21.604], [9.269, 9.334, 21.792], [2.604, 5.594, 17.63], [2.34, 0.092, 17.659], [2.222, 5.903, 15.632], [2.268, 7.867, 23.184], [4.015, 6.577, 23.55], [0.642, 5.51, 19.914], [9.269, 2.617, 23.186], [2.604, 7.911, 15.83], [4.019, 5.202, 22.083], [7.52, 3.768, 23.614], [7.521, 6.576, 23.553], [4.02, 1.327, 23.56], [2.14, 1.112, 19.428], [2.268, 4.086, 21.794], [0.505, 2.262, 19.523], [2.663, 1.376, 15.004], [9.269, 4.081, 21.79], [5.769, 2.617, 23.186], [9.269, 7.866, 23.184], [3.906, 7.884, 19.137], [0.518, 6.575, 23.557], [4.02, -0.045, 22.087], [2.263, 6.613, 21.599], [3.936, 5.276, 19.866], [0.519, 1.326, 23.559], [9.49, 2.032, 15.478], [9.75, 3.438, 14.232], [2.565, 3.09, 14.231], [2.27, 1.364, 21.605], [4.063, 0.347, 19.917], [2.259, 6.538, 19.51], [2.268, 2.619, 23.188], [5.669, 5.457, 17.668], [7.417, 5.433, 19.909], [7.302, 4.318, 18.216], [5.77, 4.085, 21.795], [5.769, 6.61, 21.601], [7.795, 1.484, 16.594], [4.725, 9.272, 16.384], [8.353, 2.585, 18.534], [3.921, 3.008, 12.765], [7.52, -0.048, 22.086], [0.518, 5.204, 22.083], [7.581, 10.189, 15.655], [1.405, 7.956, 18.408], [7.519, 1.326, 23.555], [0.52, -0.046, 22.086], [5.663, 3.185, 19.021], [7.521, 5.201, 22.084], [9.272, 6.61, 21.601], [5.768, 7.867, 23.183], [2.27, 9.338, 21.796], [6.288, 1.696, 14.639], [9.341, 7.783, 19.248], [5.969, 7.333, 14.936], [3.146, 6.262, 11.758], [0.388, 3.886, 17.754], [5.735, 6.822, 19.42], [10.515, 9.805, 15.63], [0.353, 6.498, 15.993], [0.688, 2.609, 12.94], [6.082, 4.686, 14.372], [4.226, 8.235, 14.406], [8.326, 3.245, 12.79], [3.245, 6.246, 13.897], [3.578, 4.074, 15.719], [4.567, 0.817, 15.844], [8.775, 5.558, 17.387], [5.968, 0.985, 17.497], [6.855, 8.128, 18.215]]}, "run_times": ["melt and quench of 2 cells with the learned potential PET-MAD, 64 runs (162 atoms): 2,057 to 6,083 s each on 4 vCPUs (AMD EPYC, Intel Xeon).", "r²SCAN relaxation in VASP, 128 runs (162 atoms): 1,213 to 7,098 s each on 16 vCPUs (AMD EPYC, Intel Xeon).", "HSE06 single point in VASP, 4 runs (162 atoms): 1,849 to 2,240 s each on 16 vCPUs (AMD EPYC, Intel Xeon)."]}